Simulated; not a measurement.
{"formula": "V4FeNi5", "space_group": "P4/mmm", "property": "relaxed structure and formation energy", "method": {"name": "r²SCAN", "program": "dft", "known_error": "On magnetic metals in our tests, it missed measured formation enthalpies by 0.08 eV per atom and volumes by 2% on average. Its competing phases and elements may have used any of our builds. Put on one zero, their energies agreed within 0.13 meV per atom in nine of ten, but about one magnetic run in fifty ended in another state."}, "notes": ["A learned potential took the relaxation's first steps, and DFT finished it. No distortion of lower symmetry was looked for, except any that an order of spins or orbitals brings, so the crystal may be unstable against one.", "The hull is built from a list of measured and predicted phases of these elements, in the same method. Most of those were relaxed by a learned potential and then loosely by DFT, which in a few left the potential's cell as it was.", "In our tests the cohesive energies of 22 transition metals missed by 0.4 eV per atom on average, and a compound carries its elements' errors in proportion.", "The states at the Fermi level are averaged over about 0.1 eV.", "A label such as V1 counts that element's sites, in the structure's order.", "The formation energy is relative to bcc V, ferromagnetic bcc Fe and ferromagnetic fcc Ni.", "Our list of phases has no other structure of this formula, so none was compared.", "r²SCAN puts the magnetic metals Cr, Fe and Co too low in energy beside many of their compounds, so one that has been made can seem unstable, most of all where that element is among its competing phases. In our tests, the formation energies of CoSb, Co₂P, Zr₂Co, HfCo₂, FeGe, FeSi and Cr₃Si lay about 0.1 to 0.2 eV per atom above measured ones, but those of Pt's alloys with Cr or Fe (CrPt₃, FePt, FePt₃ and Fe₃Pt) lay about as far below.", "r²SCAN can give a metal moments that are too large, or that the real one lacks, and can choose the wrong order."], "caution": "Some of these results are doubtful; see the notes after them.", "structure": {"cell": {"a": 2.5, "c": 18.395}, "sites": [["V", "2g", 0, 0, 0.1977], ["V", "2g", 0, 0, 0.3992], ["Fe", "1a", 0, 0, 0], ["Ni", "1d", 0.5, 0.5, 0.5], ["Ni", "2h", 0.5, 0.5, 0.0974], ["Ni", "2h", 0.5, 0.5, 0.2985]], "relaxed_in": "r²SCAN", "before_relaxation": {"source": "a calculated one from the Alexandria database", "space_group": "P4/mmm", "cell": {"a": 2.526, "c": 18.468}, "sites": [["V", "2g", 0, 0, 0.1971], ["V", "2g", 0, 0, 0.3992], ["Fe", "1a", 0, 0, 0], ["Ni", "1d", 0.5, 0.5, 0.5], ["Ni", "2h", 0.5, 0.5, 0.0968], ["Ni", "2h", 0.5, 0.5, 0.298]]}}, "values": {"formation_energy_eV_per_atom": -0.161, "energy_above_hull_meV_per_atom": 41, "cohesive_energy_eV_per_atom": 4.82, "band_gap_eV": 0.0, "states_at_fermi_level_per_eV_per_atom": 0.74, "unenhanced_sommerfeld_coefficient_mJ_per_K2_per_mol_of_atoms": 1.74, "density_g_per_cm3": 7.99, "volume_Å3_per_atom": 11.5, "magnetic_order": "antiferromagnetic", "kind_of_order_is_decided_in_this_method": false, "net_moment_μB_per_formula_unit": 0.0, "dimensions_of_bonding": 3, "is_polar": false, "nearest_neighbours_Å": {"Fe–Fe": 2.5, "Ni–Ni": 2.5, "V–V": 2.5}, "neighbours": {"V1": "4 V at 2.50 Å and 8 Ni at 2.56 Å [cuboctahedron]", "V2": "4 V at 2.50 Å and 8 Ni at 2.56 Å [cuboctahedron]", "Fe": "4 Fe at 2.50 Å and 8 Ni at 2.52 Å [cuboctahedron]", "Ni1": "4 Ni at 2.50 Å and 8 V at 2.56 Å [cuboctahedron]", "Ni2": "4 Ni at 2.50 Å, 4 Fe at 2.52 Å and 4 V at 2.56 Å [cuboctahedron]", "Ni3": "4 Ni at 2.50 Å and 8 V at 2.56 Å [cuboctahedron]"}, "shortest_distances_of_other_pairs_Å": {"V–Fe": 3.64}, "lowest_mixture_of_other_formulas": [{"formula": "VNi2", "space_group": "Immm", "share_of_atoms": 0.6, "formation_energy_eV_per_atom": -0.226, "structure_is_from": "the Materials Project"}, {"formula": "V3Ni2", "space_group": "P2/m", "share_of_atoms": 0.25, "formation_energy_eV_per_atom": -0.192, "structure_is_from": "the Materials Project"}, {"formula": "VFe2", "space_group": "I4/mmm", "share_of_atoms": 0.15, "formation_energy_eV_per_atom": -0.127, "structure_is_by_analogy": true}], "energy_above_that_mixture_meV_per_atom": 41}, "notes_on_the_results": {"notes": ["The magnetic order is undecided, since the lowest states are too close to rank with confidence."]}, "run_times": {"relaxation_and_ground_state": ["The learned potential PET-OMat, first guess at the structure, which DFT may not use (10 atoms): 10 s on 4 vCPUs (AMD EPYC).", "r²SCAN single point, 6 runs (10 atoms): from 15 s (484 k-points, light settings) to 54 s (784 k-points, spin-polarised) on 4 vCPUs (Intel Xeon), summing to 2.9 min.", "r²SCAN single point, 12 runs (spin-polarised): from 13 s (20 atoms, 256 k-points, light settings) to 4.0 min (40 atoms, 392 k-points) on 16 vCPUs, summing to 13 min.", "r²SCAN relaxation (10 atoms, 324 k-points, spin-polarised, 5 steps): 26 s on 16 vCPUs (Intel Xeon).", "r²SCAN single point with band energies (20 atoms, 784 k-points, bands at 150 k-points, spin-polarised): 40 s on 16 vCPUs (AMD EPYC).", "Together these used 3.9 vCPU-hours."]}}